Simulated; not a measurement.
{"formula": "Bi2(SeO3)3", "space_group": "P2_1/c", "property": "point defect", "of": {"defect": "S on O's site", "site": ["O", "4e", 0.057, 0.0506, 0.4326]}, "method": {"name": "DD-RSH-CAM supercell at one k-point, with the atoms held where r²SCAN left them after a search in PBEsol, and corrected for its size", "program": "VASP 6.6.1, with our DFT code for the band gap and the permittivities, and pydefect 0.10.1 for the correction", "known_error": "This sort of defect wasn't checked systematically, but donors' levels deeper than 0.1 eV were 0.4 eV from measured ones on average, and anion vacancies' 0.2 eV."}, "notes": ["VASP then ran DD-RSH-CAM on seven of the defect's structures and on the perfect cell, with the atoms held. Those are the states that were stable in r²SCAN or might become so, and the hybrid hasn't tested any other charge. The valence-band top is the perfect cell's highest level, moved by r²SCAN's step from its k-point to the true top, and the gap of 5.9 eV is DD-RSH-CAM's by our DFT code. These values leave out spin–orbit coupling, which narrows the ground state's gap by 0.72 eV. DD-RSH-CAM's share of exact exchange falls from 100% at short range to 24% at long range, which is the inverse of the crystal's electronic permittivity, and is half way between at 0.4 Å.", "No charge more positive than +4 was calculated, though it may reach one, so a level may be missing. An electron that might trap itself beside it wasn't sought. Only the nearest neighbours are listed, so longer bonds may be left out.", "In our tests on nine oxides of Zn, Cd or main-group metals, DD-RSH-CAM's gap was always wider than the measured one, by 0.7 eV on average. So this gap may be too wide, and levels may lie nearer one edge or both than is given.", "The remaining notes are on the crystal's structure and ground state.", "With spin–orbit coupling a gap in r²SCAN is usually too narrow, so it needn't be nearer the real one than the gap without."], "caution": "Some of these results are doubtful; see the notes after them.", "values": {"host_band_gap_eV": 5.86, "stable_charges": null, "transition_levels": [{"charges": "+4/0", "above_valence_band_eV": 2.28, "below_conduction_band_eV": 3.58}, {"charges": "0/-2", "above_valence_band_eV": null, "below_conduction_band_eV": null}]}, "structure": {"cell": {"a": 13.543, "b": 4.735, "c": 15.402, "beta": 117.67}, "sites": [["Bi", "4e", 0.1534, 0.1377, 0.3439], ["Bi", "4e", 0.3313, 0.1332, 0.6887], ["Se", "4e", 0.0682, 0.7165, 0.1234], ["Se", "4e", 0.3293, 0.6224, 0.5185], ["Se", "4e", 0.4286, 0.5934, 0.8673], ["O", "4e", 0.0452, 0.6505, 0.7181], ["O", "4e", 0.057, 0.0506, 0.4326], ["O", "4e", 0.1567, 0.0551, 0.6827], ["O", "4e", 0.2131, 0.7039, 0.4109], ["O", "4e", 0.288, 0.6789, 0.6061], ["O", "4e", 0.2976, 0.0359, 0.293], ["O", "4e", 0.3179, 0.2377, 0.0102], ["O", "4e", 0.4127, 0.5573, 0.3395], ["O", "4e", 0.4892, 0.0337, 0.3003]], "relaxed_in": "r²SCAN", "starting_structure": "a measured one from the Crystallography Open Database"}, "ground_state": {"method": "r²SCAN", "program": "our DFT code", "energy_above_hull_meV_per_atom": 0, "magnetic_order": "none"}, "notes_on_the_results": {"notes": ["Charges from +4 to −2 were calculated, in a supercell of 112 atoms whose images lie 9.5 Å apart. There, at one mean-value k-point, away from Γ, VASP relaxed 25 defect structures with PBEsol, and then, with r²SCAN, the best at each charge that the defect held. A relaxation stops, often at its first step in the second functional, once it is predicted to gain under 4 meV more in the first or 8 meV in the second, and that gain is counted. One that runs out of steps may have up to 50 meV left. The size correction (after Kumagai and Oba) uses a static permittivity of 15 to 26 by axis. Of three sites it is on the one that is lowest at a charge of 0, by 0.34 and 0.73 eV in PBEsol. Its other charges were started only there, and on another site its levels may differ. Of the nine sites that O has, only three were calculated.", "The study in r²SCAN has these doubts. At a charge of −2, but for the move of the conduction-band bottom to HSE06's, electrons are bound hardly more deeply than in the perfect crystal, if at all, and may lie on the host. So that charge isn't counted. Whether a charge more negative than 0 is stable isn't known, since that turns on an energy that this method can't give. The hybrid ran only on its structures, so a level beside a charge of −2 isn't settled here either.", "As the Fermi level rises through the gap, the defect's charge seems to go from +4 to 0, then −2. (+4/0) lies 2.28 eV above the valence-band top and 3.58 eV below the conduction-band bottom. It takes more than one electron at once (negative U), and there the charge +3 lies 0.35 eV higher, +2 lies 0.67 eV higher and +1 lies 0.81 eV higher. (0/−2) isn't settled, and came out 4.52 eV above the valence-band top and 1.34 eV below the conduction-band bottom. It takes more than one electron at once (negative U), and there the charge −1 lies 0.32 eV higher.", "Counting from the valence-band top, the study from r²SCAN's energies, in HSE06's gap of 4.8 eV, has (+4/0) at 1.47 eV; (0/−2) at 3.50 eV. That puts (+4/0) 3.31 eV and (0/−2) 1.28 eV below HSE06's conduction-band bottom. Not all of that study's levels are settled.", "At a charge of 0, it has 1 Se at 2.16 Å and 1 Bi at 2.71 Å, where O had 1 Se at 1.70 Å and 1 Bi at 2.32 Å, and lies 0.4 Å off the site. At a charge of −2, it has 1 Se at 2.19 Å and 1 Bi at 2.68 Å, where O had 1 Se at 1.70 Å and 1 Bi at 2.32 Å, and lies 0.6 Å off the site, and one O atom has moved 1.0 Å off its site. At a charge of +4, it has 2 O at 1.49 to 1.55 Å, where O had 1 Se at 1.70 Å and 1 Bi at 2.32 Å (of which 1 Bi is now 4.09 Å away and 1 Se is now 2.42 Å away), and lies 1.8 Å off the site, and one O atom has moved 2.6 Å towards the defect's site.", "At a charge of +3, DD-RSH-CAM leaves a force of 2.9 eV/Å, net of any in the perfect cell, on an atom of a localised state that misses being stable by 0.35 eV, so that state might gain up to some tenths of an eV by relaxing.", "The remaining notes are on the crystal's structure and ground state.", "The ground state's band edges weren't searched for again with spin–orbit coupling, so its gap with that may be too wide.", "Without spin–orbit coupling, a wide gap in r²SCAN of an oxide of Bi is typically within about 10% of the measured edge of absorption."]}, "run_times": {"this_property": ["Our DFT code, r²SCAN DFPT permittivity and Born charges with their ground state (56 atoms, 15 k-points, further k-points of its own for the field's response): 77 s on 16 vCPUs (AMD EPYC).", "Our DFT code, RPA@r²SCAN dielectric matrix at one q-point with its ground state (56 atoms, 2 k-points, 3,649 empty bands, 100 eV screening cutoff): 7.0 min on 16 vCPUs (AMD EPYC).", "Our DFT code, DD-RSH-CAM single point (56 atoms, 8 k-points): 4.5 min on 32 vCPUs (Intel Xeon).", "Our DFT code, DD-RSH-CAM's screened stand-in single point with band energies (56 atoms, 8 k-points, bands at 5 k-points): 8.4 min on 32 vCPUs (Intel Xeon).", "Our DFT code, HSE06 single point with band energies (56 atoms, 8 k-points, bands at 5 k-points): 7.0 min on 32 vCPUs (AMD EPYC).", "Our DFT code, r²SCAN single point with band energies (56 atoms, 30 k-points, bands at 4 k-points): 17 s on 16 vCPUs (AMD EPYC).", "Our DFT code, r²SCAN DFPT Γ-point phonons, permittivity and Born charges with their ground state (56 atoms, 15 k-points, further k-points of its own for the field's response): 7.0 min on 16 vCPUs (AMD EPYC).", "pydefect, finite-size charge corrections, 33 runs: 2 to 4 s each on 4 vCPUs, summing to 91 s.", "Its runs, timed or not, include those on the perfect crystal, and the semilocal search for the defect's structures."]}}